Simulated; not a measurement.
{"subject": "Segregation of Sn to the coincidence interface of Mo(110) with Al-terminated α-Al2O3(0001)", "series": ["Guests at the coincidence interface of Mo(110) with Al-terminated α-Al2O3(0001), in which the guest changes", "Sn at the interfaces of Mo (bcc), in which the other material or the faces that meet changes"], "method": "Plane-wave PAW r²SCAN, at a cutoff of 540 eV, with no spin–orbit coupling, zero-point energy or entropy. The periodic cell has 150 sites and one guest for every 0.77 nm² of the interface, 8.2 Å from its images. Its size is fixed, and its second interface, whose atoms are held, is 13.8 Å away across the Mo. The learned potential PET-MAD proposed forms at the interface from 34 starts. r²SCAN relaxed 7 of those forms, mostly the likeliest to be lowest. The perfect crystal, in a cell of 128 sites, was searched likewise. The starts had the guest both on sites and in holes, and an atom that it replaces goes to the perfect crystal. A guest beside a vacancy wasn't tried, and a large one may lie lower there. Nor was it tried on the sites of the Al2O3 or inside that, where it may lie lower. Relaxations ran to 0.015 eV/Å, looser than the program's default, on 5 k-points with a Gaussian smearing of 0.25 eV. Each energy is a single point on 31 k-points, at a smearing of 0.15 eV, with a search for lower electronic states, extrapolated to no smearing. In those the program solves a few k-points and interpolates to the rest, which isn't its default, and the search's trials take a coarser mesh. The other cells' meshes are about as dense. The other methods are such single points on r²SCAN's lowest structures, scaled to their own volume of Mo: PBEsol (510 eV, lengths × 0.9932) and RPBE (510 eV, lengths × 1.008). Neighbours are an element's atoms up to 1.25 times as far as its nearest. A segregation energy is a form's energy less that of the guest's lowest form in the perfect crystal, so a negative one means that the interface binds it. Whether the guest would dissolve or precipitate isn't tested.", "known_errors": "In our tests on 6 cases at interfaces, twice the area moved the lowest segregation energy by 0.04 eV on average (8% of the mean size, and at most 0.11 eV), and the change in the work of separation by 0.07 eV on average (8% of the mean size, and at most 0.18 eV). Harder searches on other potentials found a form over 0.05 eV lower, in the bulk or at the interface, in none of 20 random cases, and on the faces in 4 of 20. None of those tests had a compound wire or SiO2. ", "lab_check": "Too few measurements could be compared to pass or fail our segregation energies at interfaces. Against the only one, a loosely measured enthalpy at Al's interface with Al₂O₃, r²SCAN bound the guest too weakly, by 57% of the measured size.", "clean_interface": {"method": "r²SCAN", "surface_cells_of_wire_and_partner": [11, 4], "angle_between_their_shortest_lattice_vectors_deg": 7.1, "wire_strain_percent": 0, "partner_principal_strains_percent": [2.4, -3.9], "wire_thickness_A": 13.8, "partner_thickness_A": 10.2, "wire_atoms_in_a_full_layer": 11, "wire_atoms_added_at_the_interface": 4, "wires_outer_layers": [{"atoms": 4, "spacing_from_the_partners_first_layer_A": 0.72}, {"atoms": 11, "spacing_from_the_partners_first_layer_A": 2.68}], "pairs_across_the_interface": {"Mo-Al": {"shortest_A": 2.71, "within_3.3_A": {"pairs_per_nm2": 31.1, "mean_A": 3.03}}, "Mo-O": {"shortest_A": 1.98, "within_2.64_A": {"pairs_per_nm2": 14.2, "mean_A": 2.2}}}, "work_of_separation_J_m2": 2.13, "parted_face": "The faces keep the interface's own arrangement or number of atoms, so they aren't both perfect.", "work_of_adhesion_against_a_perfect_face_J_m2": 1.45, "work_of_parting_one_layer_within_the_wire_J_m2": 5.92, "found_by": "learned potentials' searches over translations and the number of the wire's atoms, with the lowest forms relaxed in r²SCAN. The orientation and termination were chosen, and the interface was kept sharp.", "works_between_the_materials": "They're of this form in a slab with the oxide's far face bare, since a second interface raises them."}, "in_the_perfect_crystal": [{"form": "in place of Mo", "r²SCAN": {"site_without_the_guest": {"neighbours": "14 Mo at a mean 2.91 Å", "Voronoi_volume_A3": 15.6}, "guest_to_neighbours_A": {"Mo": [2.8, 2.8, 2.8, 2.8, 2.8, 2.8, 2.8, 2.8, 3.14, 3.14, 3.14, 3.14, 3.14, 3.14]}, "guest_Voronoi_volume_A3": 16.5, "largest_move_of_the_host_A": 0.07, "guest_Bader_charge_e": -0.22}}], "at_the_interface": [{"form": "in place of Mo, 1.6 Å from the plane", "such_places_per_nm2": 1.3, "r²SCAN": {"site_without_the_guest": {"neighbours": "11 Mo at a mean 2.89 Å and 1 Al at a mean 3.07 Å", "Voronoi_volume_A3": 17.7}, "guest_to_neighbours_A": {"Mo": [2.8, 2.81, 2.82, 2.87, 2.92, 2.96, 2.99, 3.07, 3.09, 3.31, 3.34], "Al": [3.0], "O": [3.48, 3.76, 3.84]}, "guest_Voronoi_volume_A3": 19.5, "largest_move_of_the_host_A": 0.18, "guest_Bader_charge_e": -0.33, "segregation_energy_eV": -1.25}}, {"form": "in place of Mo, 1.6 Å from the plane (the roomiest site)", "such_places_per_nm2": 1.3, "r²SCAN": {"site_without_the_guest": {"neighbours": "11 Mo at a mean 2.89 Å, 1 Al at a mean 3.18 Å and 4 O at a mean 4.09 Å", "Voronoi_volume_A3": 17.9}, "guest_off_that_site_A": 0.32, "guest_to_neighbours_A": {"Mo": [2.78, 2.82, 2.83, 2.84, 2.85, 2.95, 2.97, 3.08, 3.25, 3.36, 3.42], "Al": [3.13, 3.88], "O": [3.47, 3.75, 4.07, 4.12]}, "guest_Voronoi_volume_A3": 19.7, "largest_move_of_the_host_A": 0.22, "guest_Bader_charge_e": -0.31, "segregation_energy_eV": -1.09}}, {"form": "in place of Mo, 1.6 Å from the plane", "such_places_per_nm2": 1.3, "r²SCAN": {"site_without_the_guest": {"neighbours": "10 Mo at a mean 2.88 Å, 2 Al at a mean 3.09 Å and 1 O at a mean 3.49 Å", "Voronoi_volume_A3": 17.3}, "guest_to_neighbours_A": {"Mo": [2.79, 2.8, 2.83, 2.83, 2.87, 2.89, 3.04, 3.16, 3.21, 3.25], "Al": [2.96, 3.2], "O": [3.3]}, "guest_Voronoi_volume_A3": 18.8, "largest_move_of_the_host_A": 0.15, "guest_Bader_charge_e": -0.5, "segregation_energy_eV": -1.06}}, {"form": "in place of Mo, 1.6 Å from the plane", "such_places_per_nm2": 1.3, "r²SCAN": {"site_without_the_guest": {"neighbours": "11 Mo at a mean 2.89 Å and 1 Al at a mean 2.91 Å", "Voronoi_volume_A3": 17.1}, "guest_to_neighbours_A": {"Mo": [2.79, 2.81, 2.83, 2.83, 2.92, 2.93, 2.97, 3.12, 3.12, 3.33, 3.35], "Al": [2.85], "O": [3.59, 3.7, 3.99, 4.31]}, "guest_Voronoi_volume_A3": 19.0, "largest_move_of_the_host_A": 0.21, "guest_Bader_charge_e": -0.58, "segregation_energy_eV": -1.03}}, {"form": "in place of Mo, 1.5 Å from the plane", "such_places_per_nm2": 1.3, "r²SCAN": {"site_without_the_guest": {"neighbours": "11 Mo at a mean 2.89 Å, 2 Al at a mean 3.37 Å and 3 O at a mean 3.95 Å", "Voronoi_volume_A3": 17.3}, "guest_to_neighbours_A": {"Mo": [2.76, 2.8, 2.83, 2.86, 2.86, 2.9, 2.97, 3.01, 3.25, 3.31, 3.34], "Al": [3.1, 3.45], "O": [3.31, 3.95, 4.06]}, "guest_Voronoi_volume_A3": 18.9, "largest_move_of_the_host_A": 0.25, "guest_Bader_charge_e": -0.33, "segregation_energy_eV": -0.81}}, {"form": "in place of Mo, 1.6 Å from the plane", "such_places_per_nm2": 1.3, "r²SCAN": {"site_without_the_guest": {"neighbours": "10 Mo at a mean 2.83 Å", "Voronoi_volume_A3": 17.3}, "guest_to_neighbours_A": {"Mo": [2.65, 2.76, 2.76, 2.79, 2.85, 2.89, 2.94, 2.98, 3.21, 3.24], "Al": [3.46, 3.84, 4.25], "O": [3.5, 4.04, 4.15, 4.3]}, "guest_Voronoi_volume_A3": 18.7, "largest_move_of_the_host_A": 0.15, "guest_Bader_charge_e": -0.3, "segregation_energy_eV": -0.58}}, {"form": "in place of Mo, 0.3 Å from the plane, towards the Al2O3 (the tightest site)", "such_places_per_nm2": 1.3, "r²SCAN": {"site_without_the_guest": {"neighbours": "3 O at a mean 2.22 Å, 6 Mo at a mean 2.71 Å and 4 Al at a mean 2.88 Å", "Voronoi_volume_A3": 12.4}, "guest_to_neighbours_A": {"O": [2.15, 2.21, 2.69], "Mo": [2.6, 2.64, 2.76, 2.8, 2.93, 3.0], "Al": [2.73, 2.83, 2.95, 3.26]}, "guest_Voronoi_volume_A3": 13.8, "largest_move_of_the_host_A": 0.23, "guest_Bader_charge_e": 0.35, "segregation_energy_eV": 0.94}}], "lowest_form": {"segregation_energy_eV": {"r²SCAN": -1.25, "PBEsol": -1.14, "RPBE": -1.13}, "agreement": "The methods agree on the sign. In r²SCAN, PBEsol and RPBE the interface binds the guest. They span 0.12 eV, or 10% of the largest."}, "cohesion": {"method": "The cell is parted between its two materials by 13 Å of vacuum, with a dipole correction, and relaxed. The change in the work of separation is the guest's energy on the faces less that in its lowest form at the interface (Rice and Wang's measure), so a positive one strengthens it and a negative one embrittles it. This is ideal brittle parting, with no plasticity, and it matters only as far as the guest gathers there. r²SCAN relaxed 4 of the potential's forms on the faces. The two materials stay joined at the cell's second interface.", "lab_check": "This sort missed its lab check, of the sign of a guest's effect on adhesion. With the guest in the lowest form that counted on either face, r²SCAN (in some cases r²SCAN+rVV10) had the right sign in 12 of 13 cases where it lowers a measured adhesion, and in 6 of 11 where it raises one (3 of 11 before we found values on oxides' faces unsound, and stopped counting them). With the guest kept on the wire's face those were 9 of 13 and 9 of 11. Most of the measurements are loose, and a bare face can be far more reactive than a real one.", "with_the_guest_on_the_face_of_the_wire": {"form": "in place of Mo, 0.3 Å beyond the outermost plane of the face of Mo, which is only of adatoms", "r²SCAN": {"site_without_the_guest": {"neighbours": "4 Mo at a mean 2.57 Å"}, "guest_off_that_site_A": 0.36, "guest_to_neighbours_A": {"Mo": [2.78, 2.82, 2.82, 3.0, 3.21]}, "largest_move_of_the_host_A": 0.18, "guest_Bader_charge_e": -0.24, "change_in_work_function_eV": 0.36, "segregation_energy_eV": -3.05}, "change_in_work_of_separation_eV_per_guest": {"r²SCAN": -1.8, "PBEsol": -1.88, "RPBE": -1.8}, "at_this_coverage": {"r²SCAN": {"J_m2": -0.37, "percent_of_the_clean_work": -17.5}}, "agreement": "The methods agree on the sign. In r²SCAN, PBEsol and RPBE it lowers the work of this parting, which may not be the easiest. They span 0.08 eV, or 4% of the largest."}, "with_the_guest_on_the_face_of_the_other_material": "No value is given. In this cell a guest there can trade electrons with the wire, through the second interface, which it couldn't once they were parted. "}, "structure": {"about": "The lowest form at the interface, relaxed in r²SCAN, in Å, from the guest outwards. The interface is normal to z.", "cell": [[6.367, 5.145, 0.0], [-5.457, 7.718, 0.0], [0.177, 0.092, 24.071]], "atoms": "Sn 0.00 0.00 0.00; Mo 1.02 -2.60 -0.21; Mo -2.80 -0.03 -0.25; Mo -0.95 2.65 -0.23; Mo 2.85 0.11 -0.29; Mo -0.89 -1.26 -2.48; Mo 2.13 -1.07 1.76; Mo 0.91 1.31 -2.52; Al 0.26 1.50 2.59; Mo -1.77 -2.50 -0.24; Mo 1.74 2.53 -0.35; Mo 1.81 -1.25 -2.47; Mo -1.79 1.30 -2.50; O 1.27 0.19 3.24; O -0.77 -1.46 3.38; O -1.25 1.31 3.38; Al -1.30 -2.95 2.59; Mo 0.09 4.06 1.67; Mo -3.68 -1.72 1.69; Mo -3.61 2.59 -0.32; O 1.53 -2.62 3.26; Mo 3.68 -2.54 -0.31; Mo -3.61 -1.25 -2.49; Mo 0.02 -3.81 -2.53; Al -1.75 -0.20 4.23; O 1.00 3.05 3.30; Mo 3.66 1.33 -2.51; Mo 0.01 3.89 -2.52; Mo 0.02 0.02 -4.73; O -3.36 -0.42 3.34; Al 0.65 -1.33 4.57; Al -4.13 0.97 2.44; O 3.67 -0.69 3.35; Al 2.60 -3.72 2.17; Mo 4.64 -1.21 1.68; Al 2.75 0.57 4.25; Mo -0.86 -5.05 -0.30; O 3.36 2.12 3.29; O -1.40 3.94 3.25; Mo 0.99 5.21 -0.33; Mo 2.74 -3.82 -2.49; Mo -4.53 1.35 -2.50; Mo 4.57 -1.24 -2.51; O -3.52 2.53 3.17; Mo 0.92 -2.53 -4.71; Mo -2.71 0.04 -4.72; Mo 2.75 0.04 -4.73; Mo -0.91 2.60 -4.73; O -0.34 -0.02 5.50; O -0.60 -4.41 3.32; Al -2.05 2.51 4.57; Mo -1.81 -2.53 -4.72; Mo 1.83 2.60 -4.73; Al 0.90 -4.06 4.27; O 2.19 -0.92 5.47; O 1.90 1.68 5.43; O -2.64 0.99 5.45; Al -0.02 4.35 4.37; O -2.34 -1.57 5.51; Al 2.48 3.26 4.65; O 0.12 -2.89 5.49; O -0.52 2.94 5.50; Mo 3.65 -2.53 -4.72; Mo -3.61 2.61 -4.72; Al 0.33 1.52 6.36; O 0.56 5.80 3.21; Al 5.15 -0.58 4.59; O 4.16 0.68 5.51; Mo -0.89 -5.10 -4.73; Mo 0.93 5.18 -4.72; Al -1.73 -0.23 6.86; Mo -0.90 -1.24 -6.95; O 2.38 -3.89 5.47; Mo 0.93 1.32 -6.95; Al -1.48 -2.96 6.39; O 1.43 4.51 5.50; Mo 1.83 -1.25 -6.95; Mo -1.80 1.32 -6.95; Al 3.04 -2.33 6.34; Al 2.81 0.41 6.89; O 4.63 -2.17 5.45; Al -4.21 0.90 6.36; O 0.38 -5.47 5.44; O 1.21 0.30 7.68; O -1.06 1.32 7.63; O -0.89 -1.64 7.67; Mo 0.01 -3.82 -6.94; Mo -3.62 -1.25 -6.95; Mo 3.65 1.32 -6.95; Mo 0.02 3.90 -6.95; Al 0.99 -4.07 6.87; Al 0.10 4.28 6.93; O 0.96 2.87 7.64; O 1.68 -2.54 7.68; O -3.34 -0.32 7.66; Mo 2.74 -3.81 -6.94; Mo -4.53 1.32 -6.95; Mo 4.56 -1.25 -6.96; O 3.66 -0.97 7.70; O 3.48 1.96 7.68; O -3.60 2.26 7.66; O -0.62 -4.20 7.68; Al 0.64 -1.31 8.71; O -1.53 4.19 7.68; Al 0.34 1.45 8.94; Mo 0.03 0.04 -9.21; Al -2.06 2.58 8.69; Mo -0.93 2.58 -9.13; Mo 0.95 -2.53 -9.16; Al 2.46 3.21 8.70; Al -1.47 -3.03 8.98; Mo -2.74 0.03 -9.21; Mo 2.75 0.04 -9.22; O 0.76 5.84 7.65; Mo -1.82 -2.51 -9.16; Mo 1.85 2.60 -9.18; O -0.22 -0.06 9.76; Al 3.11 -2.37 8.98; Al -4.17 0.82 8.93; O -0.58 2.74 9.74; Al 5.21 -0.63 8.71; O 1.84 1.77 9.86; O 2.11 -1.16 9.91; Mo 3.63 -2.52 -9.20; O 0.06 -2.75 9.85; Mo -3.63 2.62 -9.20; O -2.66 1.17 9.82; O -2.45 -1.77 9.82; Al -1.82 -0.24 10.38; Mo -0.91 -5.12 -9.17; Mo 0.93 5.21 -9.16; Al 2.73 0.39 10.41; O 4.35 0.62 9.85; O 1.64 4.47 9.77; O 2.61 -3.87 9.89; O 4.63 -2.03 9.87; Al 0.03 4.25 10.39; Al 0.97 -4.14 10.39; O 0.34 -5.65 9.81; Mo -0.89 -1.23 -11.27; Mo 0.94 1.36 -11.37; Mo -1.81 1.35 -11.32; Mo 1.81 -1.26 -11.40; Mo 0.00 3.88 -11.11; Mo 0.00 -3.78 -11.19; Mo 3.71 1.32 -11.30; Mo -3.67 -1.26 -11.39; Mo -4.59 1.33 -11.38; Mo -2.74 3.87 -11.43; Mo 4.57 -1.33 -11.43"}, "run_times": ["relaxations with the learned potential PET-MAD, which propose the guest's sites, 3 runs (128 to 150 atoms): 94 to 228 s each on 16 vCPUs (AMD EPYC).", "r²SCAN relaxation, 13 runs (128 to 150 atoms): 162 to 1,922 s each on 8 vCPUs (AMD EPYC, Intel Xeon).", "r²SCAN single point, with a search for lower electronic states, in the DFT code, 2 runs (128 to 150 atoms): 38 to 55 s each on one H200.", "r²SCAN single point, with a search for lower electronic states, in the DFT code, 4 runs (128 to 151 atoms): 43 to 60 s each on one H100.", "PBEsol stresses of the perfect crystal, for its lattice, in the DFT code (1 atoms): 5 s on 16 vCPUs (AMD EPYC).", "PBEsol single point, with a search for lower electronic states, in the DFT code, 4 runs (128 to 150 atoms): 23 to 30 s each on one H100.", "PBEsol single point, with a search for lower electronic states, in the DFT code, 3 runs (128 to 150 atoms): 30 to 36 s each on one H200.", "RPBE stresses of the perfect crystal, for its lattice, in the DFT code (1 atoms): 4 s on 16 vCPUs (AMD EPYC).", "RPBE single point, with a search for lower electronic states, in the DFT code, 4 runs (128 to 150 atoms): 19 to 63 s each on one H100.", "RPBE single point, with a search for lower electronic states, in the DFT code, 3 runs (128 to 150 atoms): 22 to 30 s each on one H200.", "r²SCAN single point, with a search for lower electronic states, in the DFT code, 8 runs (150 atoms): 669 to 2,178 s each on 16 vCPUs (AMD EPYC, Intel Xeon).", "r²SCAN relaxation (150 atoms): 20 s on one H200.", "r²SCAN relaxation, 5 runs (150 to 151 atoms): 14 to 22 s each on one H100."]}